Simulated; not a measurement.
{"formula": "Ca3Al2Si3O12", "space_group": "Ia-3d", "property": "formation and cohesive energy", "units": {"formation energy": "eV per atom", "cohesive energy": "eV per atom"}, "notes": ["The measured volume is a single paper's, mostly at room temperature, and other papers' can differ from it by 1 or 2%.", "These energies are for 0 K, without zero-point motion, and without spin–orbit coupling unless their method names it.", "The starting structure is a measured one from the Crystallography Open Database, with 80 atoms in the primitive cell.", "A method without structure_from relaxed the crystal itself. Its time sums all of its runs on this crystal, with any search of magnetic orders. A method with structure_from starts from that ground state, whose runs its time leaves out, and so does one with relaxed_again_from, which then relaxes the crystal by its own method. Runs on elements and free atoms, which many crystals share, are mostly left out too. Machines differ, so like runs' times can differ severalfold. K-points are counted before symmetry."], "calculated": {"the local density approximation": [{"method": "LDA", "program": "our DFT code", "notes": ["Its PAW files were made for PBE, and in tests two programs' LDA formation energies typically differed by 0.01 eV per atom, and by 0.02 in oxides."], "values": {"formation energy": -3.438}, "volume_above_measured_percent": -3.3, "vCPU_hours": 0.3, "longest_run": "Our DFT code, LDA single point with band energies (80 atoms, 3×3×3 k-mesh, bands at 2 k-points): 20 s on 4 vCPUs (Intel Xeon)"}], "GGAs": [{"method": "BLYP", "program": "our DFT code", "values": {"formation energy": -3.134}, "volume_above_measured_percent": 5.1, "vCPU_hours": 0.4, "longest_run": "Our DFT code, BLYP single point with band energies (80 atoms, 3×3×3 k-mesh, bands at 2 k-points): 26 s on 16 vCPUs (Intel Xeon)"}, {"method": "PBE", "program": "our DFT code", "values": {"formation energy": -3.01}, "volume_above_measured_percent": 2.9, "vCPU_hours": 0.35, "longest_run": "Our DFT code, PBE relaxation (80 atoms, 3×3×3 k-mesh, 6 steps): 21 s on 16 vCPUs (AMD EPYC)"}, {"method": "PBEsol", "program": "our DFT code", "values": {"formation energy": -3.127}, "volume_above_measured_percent": -0.2, "vCPU_hours": 0.3, "longest_run": "Our DFT code, PBEsol single point (80 atoms, 4×4×4 k-mesh): 17 s on 16 vCPUs (Intel Xeon)"}, {"method": "revPBE", "program": "our DFT code", "values": {"formation energy": -2.836}, "volume_above_measured_percent": 5.2, "vCPU_hours": 0.32, "longest_run": "Our DFT code, revPBE single point (80 atoms, 3×3×3 k-mesh, spin-polarised): 22 s on 16 vCPUs (AMD EPYC)"}, {"method": "RPBE", "program": "our DFT code", "values": {"formation energy": -2.816}, "volume_above_measured_percent": 5.9, "vCPU_hours": 0.59, "longest_run": "Our DFT code, RPBE single point (80 atoms, 3×3×3 k-mesh, spin-polarised): 53 s on 16 vCPUs (Intel Xeon)"}], "GGAs with dispersion forces": [{"method": "BEEF-vdW", "program": "VASP 6.6.1", "values": {"formation energy": -3.058}, "volume_above_measured_percent": 3.3}, {"method": "optB86b-vdW", "program": "VASP 6.6.1", "values": {"formation energy": -3.234}, "volume_above_measured_percent": 0.9}, {"method": "optB88-vdW", "program": "VASP 6.6.1", "values": {"formation energy": -3.316}, "volume_above_measured_percent": 1.4}, {"method": "PBE+D3", "program": "our DFT code", "values": {"formation energy": -3.12}, "volume_above_measured_percent": 0.6, "vCPU_hours": 0.55, "longest_run": "Our DFT code, PBE+D3 single point (80 atoms, 3×3×3 k-mesh, spin-polarised): 37 s on 16 vCPUs (AMD EPYC)"}, {"method": "rev-vdW-DF2", "program": "VASP 6.6.1", "values": {"formation energy": -3.221}, "volume_above_measured_percent": 1.0}, {"method": "revPBE+D3", "program": "our DFT code", "values": {"formation energy": -3.051}, "volume_above_measured_percent": 0.5, "vCPU_hours": 0.42, "longest_run": "Our DFT code, revPBE+D3 single point (80 atoms, 4×4×4 k-mesh): 44 s on 16 vCPUs (AMD EPYC)"}, {"method": "rVV10", "program": "VASP 6.6.1", "values": {"formation energy": -3.214}, "volume_above_measured_percent": 2.9}, {"method": "vdW-DF-cx", "program": "VASP 6.6.1", "values": {"formation energy": -3.185}, "volume_above_measured_percent": 0.4}, {"method": "vdW-DF2", "program": "VASP 6.6.1", "values": {"formation energy": -3.306}, "volume_above_measured_percent": 5.8}, {"method": "vdW-DF3-opt2", "program": "VASP 6.6.1", "values": {"formation energy": -3.259}, "volume_above_measured_percent": 0.5}], "meta-GGAs": [{"method": "LAK", "program": "VASP 6.6.1", "values": {"formation energy": -3.295}, "volume_above_measured_percent": 0.9}, {"method": "MS2", "program": "VASP 6.6.1", "values": {"formation energy": -3.123}, "volume_above_measured_percent": -0.3}, {"method": "revTPSS", "program": "VASP 6.6.1", "notes": ["In our tests this functional took one or more elements, which it isn't run on, to energies that seem too low by over 0.1 eV per atom. A compound could do the same."], "values": {"formation energy": -3.104}, "volume_above_measured_percent": 1.0}, {"method": "r²SCAN", "program": "our DFT code", "values": {"formation energy": -3.312, "cohesive energy": 6.39}, "volume_above_measured_percent": 0.0, "vCPU_hours": 0.57, "longest_run": "Our DFT code, r²SCAN single point (80 atoms, 3×3×3 k-mesh, spin-polarised): 98 s on 4 vCPUs (Intel Xeon Platinum 8259CL)"}, {"method": "r²SCAN", "program": "VASP 6.6.1", "values": {"formation energy": -3.318, "cohesive energy": 6.38}, "volume_above_measured_percent": -0.2}, {"method": "r²SCAN+D3", "program": "our DFT code", "values": {"formation energy": -3.367}, "volume_above_measured_percent": -1.0, "vCPU_hours": 0.52, "longest_run": "Our DFT code, r²SCAN+D3 single point (80 atoms, 3×3×3 k-mesh, spin-polarised): 51 s on 16 vCPUs (Intel Xeon)"}, {"method": "r²SCAN+D4", "program": "our DFT code", "values": {"formation energy": -3.359}, "volume_above_measured_percent": -0.8, "vCPU_hours": 0.55, "longest_run": "Our DFT code, r²SCAN+D4 single point with band energies (80 atoms, 3×3×3 k-mesh, bands at 2 k-points): 44 s on 16 vCPUs (Intel Xeon)"}, {"method": "r²SCAN+rVV10", "program": "our DFT code", "values": {"formation energy": -3.375, "cohesive energy": 6.51}, "volume_above_measured_percent": -0.8, "vCPU_hours": 0.48, "longest_run": "Our DFT code, r²SCAN+rVV10 single point with band energies (80 atoms, 3×3×3 k-mesh, bands at 2 k-points): 23 s on 16 vCPUs (Intel Xeon)"}, {"method": "SCAN", "program": "VASP 6.6.1", "values": {"formation energy": -3.346}, "volume_above_measured_percent": -0.7}], "hybrid functionals": [{"method": "B3LYP", "program": "our DFT code", "values": {"formation energy": -3.302}, "volume_above_measured_percent": 2.0, "vCPU_hours": 1.4, "longest_run": "Our DFT code, r²SCAN single point (80 atoms, 3×3×3 k-mesh, spin-polarised): 98 s on 4 vCPUs (Intel Xeon Platinum 8259CL)"}, {"method": "HSE06", "program": "our DFT code", "values": {"formation energy": -3.148}, "volume_above_measured_percent": 0.1, "vCPU_hours": 1.4, "longest_run": "Our DFT code, r²SCAN single point (80 atoms, 3×3×3 k-mesh, spin-polarised): 98 s on 4 vCPUs (Intel Xeon Platinum 8259CL)"}, {"method": "HSE06+D3", "program": "our DFT code", "values": {"formation energy": -3.265}, "volume_above_measured_percent": -2.4, "vCPU_hours": 1.0, "longest_run": "Our DFT code, HSE06+D3 relaxation (80 atoms, 2×2×2 k-mesh, 5 steps): 43 s on 32 vCPUs (AMD EPYC)"}, {"method": "HSEsol", "program": "our DFT code", "values": {"formation energy": -3.258}, "volume_above_measured_percent": -2.1, "vCPU_hours": 4.2, "longest_run": "Our DFT code, HSEsol relaxation (80 atoms, 2×2×2 k-mesh, 5 steps): 5.3 min on 32 vCPUs (AMD EPYC)"}, {"method": "PBE0", "program": "our DFT code", "values": {"formation energy": -3.164}, "volume_above_measured_percent": 0.0, "vCPU_hours": 1.2, "longest_run": "Our DFT code, r²SCAN single point (80 atoms, 3×3×3 k-mesh, spin-polarised): 98 s on 4 vCPUs (Intel Xeon Platinum 8259CL)"}, {"method": "r²SCAN0", "program": "our DFT code", "values": {"formation energy": -3.371}, "volume_above_measured_percent": -1.5, "vCPU_hours": 1.2, "longest_run": "Our DFT code, r²SCAN single point (80 atoms, 3×3×3 k-mesh, spin-polarised): 98 s on 4 vCPUs (Intel Xeon Platinum 8259CL)"}, {"method": "r²SCANh", "program": "our DFT code", "values": {"formation energy": -3.337}, "volume_above_measured_percent": -0.7, "vCPU_hours": 1.3, "longest_run": "Our DFT code, r²SCAN single point (80 atoms, 3×3×3 k-mesh, spin-polarised): 98 s on 4 vCPUs (Intel Xeon Platinum 8259CL)"}]}, "without_a_value": [{"methods": ["AM05 in VASP"], "why": "It ran, and gave no value of this that we count. Its report says: Elemental O couldn't be calculated in AM05, so there is no formation energy."}, {"methods": ["OFR2 in VASP"], "why": "Our set-up doesn't run it."}]}